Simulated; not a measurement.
{"formula": "RbNiRuBr6", "space_group": "P312", "property": "refractive index and optical absorption", "method": {"name": "r²SCAN+U+rVV10 by independent particles, moved to HSE06's gap, without excitons, local fields, phonons or spin–orbit coupling", "program": "dft", "known_error": "We have no test on magnets, and in our tests on 54 other crystals with direct gaps over 1.2 eV, it missed the refractive index measured below the gap by 3% on average."}, "notes": ["The onsets share the error of HSE06's gap. In our tests on 44 magnetic insulators of 3d metals, HSE06 missed the measured gap, mostly an edge of absorption, by 0.7 eV on average, and was usually too wide.", "The remaining notes are on the crystal's structure and ground state.", "r²SCAN+U+rVV10 can choose the wrong magnetic order, or give one to a crystal that really has none."], "caution": "Some of these results are doubtful; see the notes after them.", "structure": {"cell": {"a": 6.517, "c": 7.669}, "sites": [["Rb", "1a", 0, 0, 0], ["Ni", "1d", "1/3", "2/3", 0.5], ["Ru", "1f", "2/3", "1/3", 0.5], ["Br", "6l", 0.3668, 0.0047, 0.3122]], "relaxed_in": "r²SCAN+U+rVV10 (U = 2.4 eV on Ni)", "starting_structure": "a calculated one from the Alexandria database"}, "values": {"refractive_index_at_long_wavelengths": 1.98, "electronic_permittivity": 3.91, "refractive_index_at_589_nm": 2.13, "refractive_index_at_589_nm_by_polarisation": {"across c": 2.19, "along c": 1.99}, "birefringence_at_long_wavelengths": 0.124, "birefringence_at_589_nm": 0.263, "abbe_number": null, "onset_of_direct_absorption_at_1_per_μm_eV": 2.06, "onset_above_band_gap_eV": 0.1, "onset_of_direct_absorption_at_10_per_μm_eV": 3.25, "direct_absorption_at_589_nm_per_μm": 2.1, "efficiency_of_an_ideal_solar_cell_0.5_μm_thick_by_direct_absorption_percent": 14.6}, "ground_state": {"method": "r²SCAN+U+rVV10", "program": "dft", "energy_above_hull_meV_per_atom": 59, "magnetic_order": "antiferromagnetic"}, "notes_on_the_results": {"notes": ["Every transition is moved up by 1.35 eV, which makes the least direct gap 1.95 eV, as in HSE06. That is also its band gap.", "The transition across r²SCAN+U+rVV10's least direct gap is forbidden or nearly so: its Kane energy 2|p|²/m is under 0.01 eV. No transition at that point up to 3.0 eV higher has a mean Kane energy of 1 eV.", "Some polarisation reaches 1 per μm at 1.97 eV, and at 2.14 eV all of them do, a spread of 0.17 eV. By axis, it is first reached at 2.04 eV across c and 2.14 eV along c. In between, the strongest absorption falls back to 1.4 per μm, at 2.04 eV.", "Up to 9 eV, the mean ε₂, smoothed by 0.1 eV, has peaks of 0.65 at 2.4 eV, 1.5 at 3.5 eV, 4.2 at 5.5 eV and 2.3 at 7.6 eV.", "Light of 589 nm lies above the direct gap, so the index there is the real part of a complex one, which we haven't tested and which can change fast with the wavelength. The mean index doesn't rise from 656 nm to 486, where it is 2.09 and 1.92, so it has no Abbe number.", "Sunlight (AM1.5G) offers 15.6 mA/cm² above the band gap of 1.95 eV, of which a film 500 nm thick on a mirror, with no reflection at its front, absorbs 9.6. With only the radiative loss of a perfect absorber with that gap, a film's efficiency would be 14.6%. That is as uncertain as the absorption near the edge.", "The shift exceeds the gap that it corrects, so the strength of the absorption near the edge is uncertain. Where that absorption is strong, the index is uncertain too, even at long wavelengths. In a magnet one shift for all transitions is crude, and those within an ion's own shell, which colour many such crystals, are missing. Its magnetic order, with its orbitals, has less symmetry than the given structure, and so adds to any difference between polarisations. Domains, or warmth, would average that part out.", "The order of its spins splits polarisations that the given structure makes alike, so the spread of the onsets is unsure, and the birefringence may owe something to that order.", "The remaining notes are on the crystal's structure and ground state.", "In its magnetic order, a distortion strains the crystal by up to 0.4% and shifts atoms by up to 0.03 Å, which is averaged out in the structure that is given.", "The crystal has moments on Ru, which has no U, and in our tests on such compounds the gap in r²SCAN+U+rVV10 was typically a third of HSE06's.", "The ground state leaves out spin–orbit coupling, which is strong on Ru, and can change or remove the moments, and with them the order and any gap."]}, "run_times": {"this_property": ["HSE06 single point with band energies (18 atoms, 12 k-points, bands at 3 k-points, spin-polarised): 2.0 min on 16 vCPUs (Intel Xeon).", "r²SCAN+U+rVV10 single point with independent-particle optics (18 atoms, 72 k-points, 36-point k-mesh for the optics, 203 bands, k·p interpolation between the k-points, spin-polarised): 4.1 min on 16 vCPUs (Intel Xeon).", "r²SCAN+U+rVV10 single point with independent-particle optics (18 atoms, 72 k-points, 1 k-point for the optics, 49 empty bands, spin-polarised): 3.9 min on 16 vCPUs (Intel Xeon).", "Together these used 2.7 vCPU-hours."]}}